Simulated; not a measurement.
{"formula": "HgMnTeO6", "space_group": "P312", "property": "band gap", "method": {"name": "HSE06, without phonons or spin–orbit coupling, but for the values that name the coupling", "program": "dft", "known_error": "In our tests on 44 magnetic insulators of 3d metals, HSE06 missed the measured gap, mostly an edge of absorption, by 0.7 eV on average, and was usually too wide."}, "notes": ["The least direct gap is taken within one spin.", "HSE06's band edges were sought on its k-mesh, at points where the ground state's bands lie at or near their edges, and where its own levels pointed to a narrower gap. So a place that symmetry doesn't fix is usually taken from those bands, and is only rough.", "Excitations within a partly filled d shell can absorb light far below this gap.", "That is with the moments along c, and is only an estimate, since a magnet's band edges may be other states in the two methods.", "Coordinates of k are in the reciprocal axes of the conventional cell.", "The remaining notes are on the crystal's structure and ground state.", "r²SCAN+U can choose the wrong magnetic order, or give one to a crystal that really has none."], "values": {"band_gap_eV": 2.77, "gap_type": "between opposite spins", "valence_top_at": "near k = (0.65, −0.31, 0.15)", "conduction_bottom_at": "Γ", "least_direct_gap_eV": 3.42, "least_direct_gap_at": "near k = (0.66, −0.32, 0.42)", "band_gap_with_spin_orbit_eV": 2.73, "sizes_of_the_largest_moments_within_atomic_spheres_μB": {"Mn": 2.64}}, "structure": {"cell": {"a": 5.083, "c": 4.961}, "sites": [["Hg", "1a", 0, 0, 0], ["Mn", "1d", "1/3", "2/3", 0.5], ["Te", "1f", "2/3", "1/3", 0.5], ["O", "6l", 0.0038, 0.3755, 0.7126]], "relaxed_in": "r²SCAN+U (U = 1.7 eV on Mn)", "starting_structure": "a calculated one from the Alexandria database"}, "ground_state": {"method": "r²SCAN+U", "program": "dft", "energy_above_hull_meV_per_atom": 0, "band_gap_eV": 1.83, "band_gap_with_spin_orbit_eV": 1.79, "magnetic_order": "ferromagnetic"}, "notes_on_the_results": {"notes": ["The valence top is in the majority spin, and the conduction bottom in the other.", "The gap with spin–orbit coupling is HSE06's, less the 0.04 eV that the coupling takes from the gap in r²SCAN+U on this structure."]}, "run_times": {"this_property": ["HSE06 single point with band energies (9 atoms, 80 k-points, bands at 6 k-points, spin-polarised): 43 s on 16 vCPUs (AMD EPYC)."]}}